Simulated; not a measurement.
{"formula": "Ba3GeS5", "space_group": "Pnma", "property": "an insulator's band gap by Slater's half-occupation idea, a semilocal stand-in for GW", "method": {"name": "the DFT-1/2 method, starting from the crystal as relaxed in r²SCAN+rVV10", "program": "VASP 6.6.1; Quantum ESPRESSO 7.5 for the free atoms' tabulated potentials", "run_in": "PBEsol-1/2", "in_general": "Ferreira, Marques and Teles's method (2008) adds to PBEsol the change in an atom's potential on losing half an electron, cut off to give the widest gap. It is self-consistent, without spin–orbit coupling. Against Tran and Blaha's measured gaps (2017), ours average 0.3 eV too wide for 32 semiconductors (at worst 1.0), and too narrow for five wide-gap oxides (0.5), seven wide-gap halides (1.0), and copper(I) oxide and halides (0.9). Quantum ESPRESSO's atomic code gives that change in the potential, and VASP the levels. Our own scripts trim the change, add it to the PAW data, choose the shells and radii, and find the band edges.", "caveats": ["Its base functional and its rule for d shells were kept here partly because the alternatives overshot measured gaps further, and this crystal may have been among those compared."]}, "structure": {"cell": {"a": 12.001, "b": 9.564, "c": 8.599}, "sites": [["Ba", "4c", 0.0203, 0.25, 0.1128], ["Ba", "8d", 0.182, 0.0179, 0.5761], ["Ge", "4c", 0.4008, 0.25, 0.8054], ["S", "4c", 0.2188, 0.25, 0.8493], ["S", "4c", 0.2657, 0.25, 0.3182], ["S", "4c", 0.4988, 0.25, 0.0201], ["S", "8d", 0.0557, 0.5593, 0.1801]], "relaxed_in": "r²SCAN+rVV10", "starting_structure": "a measured one from the Crystallography Open Database"}, "values": {"band_gap_in_PBEsol-1/2_in_eV": 2.49, "excess_of_the_least_direct_gap_over_the_band_gap_in_PBEsol-1/2_in_eV": 0.04}, "notes_on_the_results": {"notes": ["Band gap in PBEsol-1/2, by VASP, on the structure that r²SCAN+rVV10 gave: 2.49 eV, indirect, from Γ to a point near k = (0, 0, 0.4). At their nearest, the two edges' k-points lie 0.29 Å⁻¹ apart. The least direct gap is 2.53 eV, at a point near k = (0, 0, 0.37). Here k is in the reciprocal axes of the conventional cell.", "In plain PBEsol, the valence top's projection on the atoms' orbitals is 91% S p. Half an electron was taken from S 3p.", "The radius was scanned on a coarser k-mesh, where plain PBEsol gives a gap of 2.09 eV. With S 3p's potential cut off at 1.57, 1.83 and 2.14 Å, the gap is 2.45, 2.48 and 2.36 eV, so 1.75 Å was taken, at the peak of a curve through those.", "With the correction, the projection is 93% S p at the valence top, and 41% Ge s and 37% S p at the conduction bottom.", "Band gap in r²SCAN+rVV10 itself, by our DFT code in the ground state: 2.51 eV, indirect, from Γ to a point near k = (0, 0, 0.42)."]}, "run_times": {"this_calculation": ["VASP, PBEsol-1/2 ground state and band-edge search, with the coarser runs that choose the correction (36 atoms, 12 k-points): 55 min on 16 vCPUs (AMD EPYC)."]}}